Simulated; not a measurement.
{"formula": "Rb2KAgF6", "space_group": "I4/m", "property": "band gap", "method": {"name": "HSE06, without phonons or spin–orbit coupling", "program": "dft", "known_error": "We have no test on such magnets, and in our tests on 44 magnetic insulators of 3d metals HSE06 missed the measured gap by 0.7 eV on average."}, "notes": ["Whether the gap is direct is judged in the zone of the magnetic cell, which is twice as large as the crystal's primitive cell and folds its bands.", "The remaining notes are on the crystal's structure and ground state.", "r²SCAN can choose the wrong magnetic order, or give one to a crystal that really has none."], "structure": {"cell": {"a": 6.327, "c": 9.206}, "sites": [["Rb", "4d", 0, 0.5, 0.25], ["K", "2a", 0, 0, 0], ["Ag", "2b", 0, 0, 0.5], ["F", "4e", 0, 0, 0.274], ["F", "8h", 0.2171, 0.3347, 0]], "relaxed_in": "r²SCAN", "starting_structure": "a calculated one, made by putting other elements into a structure from the Materials Project or the Crystallography Open Database and relaxing it with the learned potential PET-OMat"}, "values": {"band_gap_eV": 3.07, "gap_type": "indirect, but nearly direct", "least_direct_gap_eV": 3.08}, "ground_state": {"method": "r²SCAN", "program": "dft", "energy_above_hull_meV_per_atom": 0, "band_gap_eV": 1.52, "magnetic_order": "antiferromagnetic"}, "run_times": {"this_property": ["HSE06 single point with band energies (20 atoms, 24 k-points, bands at 4 k-points, spin-polarised): 29 s on 16 vCPUs (AMD EPYC)."]}}